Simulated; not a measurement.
{"formula": "Pt6Al2B", "space_group": "Fm-3m", "property": "optical response and colour of a metal", "method": {"name": "r²SCAN", "program": "dft", "known_error": "In our tests on 21 metals, its reflectance near 633 nm missed the measured one by 4 percentage points in the median, but by 19 to 28 in copper, TiN and AuAl₂, and in an earlier test by 38 in VN."}, "notes": ["The spectrum is that of independent particles, without local fields or spin–orbit coupling. The free electrons' damping isn't calculated, but taken as 0.1 eV. The transitions between bands are smeared by 0.1 eV, and their lifetimes, which would smooth peaks and dips, are left out.", "A reflectance is a flat surface's at normal incidence, and the colour is that of its mirror reflection in daylight. They and ε are means over polarisations. The film is free-standing and has that mean ε, and the sunlight is AM1.5G. The sphere is far smaller than the wavelength, and a value for a range is a mean over photon energy.", "The lowest plasmon is taken as the first energy at which ε₁ rises through zero with an ε₂ under 2, or under 5 if that zero is sharp. The strongest peak of energy loss can lie far higher. Over 8 eV ε₁ often grazes zero, so the plasmon can be many eV wide, and another zero could have counted. Its energy hasn't been tested against measurement."], "values": {"unscreened_plasma_energy_of_free_electrons_eV": 3.53, "lowest_plasmon_eV": 16.21, "interband_onset_eV": null, "reflectance_percent": {"450 nm": 58, "550 nm": 65, "633 nm": 61, "650 nm": 60}, "permittivity_at_633_nm": {"ε1": 8.8, "ε2": 39}, "interband_ε2": {"0.5 eV": 12, "0.75 eV": 5.1, "1 eV": 8.1, "1.25 eV": 22, "1.5 eV": 36, "2 eV": 40, "3 eV": 12, "5 eV": 7.8}, "colour_CIELAB": {"L*": 84, "a*": -3, "b*": 5, "C*": 6}, "sunlight_absorbed_by_an_opaque_piece_percent": 43, "daylight_through_a_10_nm_film_percent": 13, "absorption_of_a_small_sphere_in_water_um2_per_um3": {"400 to 700 nm": 13, "700 to 1350 nm": 2.3}, "mean_interband_ε2_from_800_to_2500_nm": 15}, "structure": {"cell": {"a": 8.032}, "sites": [["Pt", "24e", 0.2563, 0, 0], ["Al", "8c", 0.25, 0.25, 0.25], ["B", "4a", 0, 0, 0]], "relaxed_in": "r²SCAN", "starting_structure": "a calculated one from the Alexandria database"}, "ground_state": {"method": "r²SCAN", "program": "dft", "energy_above_hull_meV_per_atom": 109, "magnetic_order": "none"}, "notes_on_the_results": {"notes": ["The mean ε₁ first rises through zero at 0.69 eV, but with an ε₂ of 8.7 that is too damped to count as a plasmon. The lowest zero that is sharp, or has little loss, is the plasmon at 16.21 eV.", "Up to 8 eV, the mean ε₂ of the transitions between bands has local peaks of 40 at 2.0 eV, 8.5 at 4.7 eV and 8.0 at 6.5 eV. It is already over 1 at 0.3 eV, the lowest energy that is looked at, so no onset is given. A clear window, in which it stays under 1 just above the plasmon, is looked for only where the plasmon lies under 5 eV.", "Between 0.5 and 5 eV, a small sphere of it in water absorbs with its most prominent peak at 4.00 eV, where its cross-section for each volume is 49 μm² per μm³ and ε is 0.05 + 6.9i. The sphere's plasmon needs ε₁ near −3.5 and a small ε₂."]}, "run_times": {"this_property": ["r²SCAN single point with independent-particle optics (9 atoms, 8×8×8 k-mesh, 133 bands, k·p interpolation between the k-points): 52 s on 4 vCPUs (Intel Xeon)."]}}